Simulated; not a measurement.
{"formula": "AgCdAlTe3", "space_group": "Cm", "property": "lattice thermal conductivity", "of": {"temperature_K": 300}, "method": {"name": "the phonons' Boltzmann equation with three-phonon, four-phonon and isotope scattering, and wave-like tunnelling between branches, on forces from r²SCAN+rVV10", "program": "The DFT code, phono3py 4.13 and FourPhonon 1.3, with our own scripts for the force constants", "known_error": "In our test of r²SCAN near 300 K on 44 crystals that are bonded in three dimensions, it lay typically 13% above single crystals' measured values and 50% above polycrystals', and one in ten was off by a factor of 2."}, "notes": ["The crystal is taken as perfectly ordered, and any mixing of its elements on one kind of site, as in a solid solution, would usually lower the conductivity, and greatly if their masses differ widely.", "The conductivity is a mean over directions, for the perfect lattice as it is at 0 K, whether or not that survives to this temperature.", "The force constants were fitted to the forces in 244 randomly displaced supercells, with Born charges found by perturbation theory with r²SCAN.", "The strongest bonds set the cubic forces' share, which says little of a loosely held atom.", "The carriers' medians are weighted by the heat that each mode carries, and that of the free path needn't be the product of the other two. These medians follow whichever modes still carry the heat, so more scattering can raise them.", "Branches are counted from the lowest at each wavevector.", "The phonons' mesh has 2,210 wavevectors, and a listed mode's share of the heat is that of all its equivalent wavevectors together. The modes nearest Γ also stand for the longer waves that the mesh misses, so their shares, and those of the lowest frequencies, depend on the mesh. The four-phonon rates are sampled at random, so the lifetime and share of a mode that is scattered mostly that way can be far off.", "Tunnelling between branches is in the conductivity, and is left out of the shares of the heat and of the medians.", "The grains' walls are taken to scatter every phonon. The values by axis within one grain have the bulk crystal's tunnelling.", "An element's sites are numbered in the order in which the structure lists them.", "Wavevectors q are in the reciprocal axes of the conventional cell.", "The values leave out spin–orbit coupling.", "The remaining notes are on the crystal's structure and ground state.", "r²SCAN+rVV10 puts Cu's and Ag's filled d levels too high, so such a compound's gap is typically 0.6 to 1.1 eV too narrow, and can close."], "structure": {"cell": {"a": 14.828, "b": 4.427, "c": 6.434, "beta": 115.74}, "sites": [["Ag", "2a", 0, 0, 0], ["Cd", "2a", 0.3283, 0, 0.3257], ["Al", "2a", 0.6595, 0, 0.6421], ["Te", "2a", 0.1602, 0, 0.8833], ["Te", "2a", 0.5014, 0, 0.2558], ["Te", "2a", 0.8242, 0, 0.5899]], "relaxed_in": "r²SCAN+rVV10", "starting_structure": "a calculated one, made by putting other elements into a structure from the Materials Project or the Crystallography Open Database and relaxing it with the learned potential PET-OMat"}, "values": {"conductivity_W_per_m_K": 1.7, "conductivity_by_axis_W_per_m_K": {"a": 1.5, "b": 2.2, "c": 1.5}, "isotopically_pure_conductivity_W_per_m_K": 1.8, "conductivity_in_100_nm_grains_W_per_m_K": 1.1, "conductivity_by_axis_within_one_100_nm_grain_W_per_m_K": {"a": 0.82, "b": 1.5, "c": 0.82}, "frequency_below_which_heat_is_carried_in_100_nm_grains_cm-1": {"50%": 34, "90%": 99}, "percent_of_heat_by_the_lowest_three_branches_in_100_nm_grains": 49, "lattice_thermal_diffusivity_mm2_per_s": 1.4, "isochoric_heat_capacity_MJ_per_m3_K": 1.25, "heat_carriers": {"median_free_path_nm": 55, "median_speed_km_per_s": 1.6, "median_lifetime_ps": 32, "percent_of_heat_capacity_that_carries_half_the_heat": 0.57}, "frequency_below_which_heat_is_carried_cm-1": {"50%": 21, "90%": 79}, "percent_of_heat_by_frequency_cm-1": {"0 to 20": 46, "20 to 40": 26, "40 to 60": 11, "60 to 80": 7, "80 to 100": 4, "100 to 120": 1, "over 120": 5}, "percent_of_heat_by_branch": {"1": 23, "2": 30, "3": 13, "4": 9, "5": 4, "6": 4, "7 to 18": 15}, "modes_that_carry_the_most_heat": [{"branch": 2, "at": "q = (0, 1/17, 0)", "equivalent_wavevectors": 2, "frequency_cm-1": 9, "speed_km_per_s": 2.0, "lifetime_ps": 330, "percent_of_heat": 2.8}, {"branch": 2, "at": "q = (1/5, 0, 0)", "equivalent_wavevectors": 2, "frequency_cm-1": 10, "speed_km_per_s": 2.0, "lifetime_ps": 250, "percent_of_heat": 2.3}, {"branch": 2, "at": "q = (2/13, 0, −1/13)", "equivalent_wavevectors": 2, "frequency_cm-1": 8, "speed_km_per_s": 1.7, "lifetime_ps": 330, "percent_of_heat": 2.0}, {"branch": 2, "at": "q = (2/13, 1/17, −1/13)", "equivalent_wavevectors": 4, "frequency_cm-1": 11, "speed_km_per_s": 2.1, "lifetime_ps": 130, "percent_of_heat": 2.0}, {"branch": 1, "at": "q = (2/13, 0, −1/13)", "equivalent_wavevectors": 2, "frequency_cm-1": 7, "speed_km_per_s": 1.7, "lifetime_ps": 320, "percent_of_heat": 1.9}, {"branch": 2, "at": "q = (3/65, 0, 1/13)", "equivalent_wavevectors": 2, "frequency_cm-1": 8, "speed_km_per_s": 1.6, "lifetime_ps": 310, "percent_of_heat": 1.8}, {"branch": 2, "at": "q = (3/65, 1/17, 1/13)", "equivalent_wavevectors": 4, "frequency_cm-1": 13, "speed_km_per_s": 2.1, "lifetime_ps": 100, "percent_of_heat": 1.7}, {"branch": 3, "at": "q = (3/65, 0, 1/13)", "equivalent_wavevectors": 2, "frequency_cm-1": 18, "speed_km_per_s": 3.6, "lifetime_ps": 56, "percent_of_heat": 1.7}], "heat_capacity_weighted_anharmonic_linewidth_percent_of_frequency": 3.3, "cubic_forces_at_classical_thermal_displacements_percent_of_harmonic": 23, "four_phonon_percent_of_heat_carrying_phonons_scattering": 31, "tunnelling_percent_of_conductivity": 4}, "ground_state": {"method": "r²SCAN+rVV10", "program": "dft", "energy_above_hull_meV_per_atom": 20, "magnetic_order": "none"}, "notes_on_the_results": {"notes": ["The conductivity would be 51% higher without four-phonon scattering, and unchanged in the relaxation-time approximation.", "Our own correction for the longest sound waves, which phono3py's mesh samples poorly, gives 13% of the conductivity.", "Tunnelling isn't calculated again for the mean values without four-phonon scattering, with one isotope of each element and in grains, but is held at 0.06 W/(m K).", "By the fitted force constants, the lowest optical mode at Γ is 26 cm⁻¹, moving the atoms mostly along b, with 44% of its kinetic energy on Te (24% on Te2 and 18% on Te3), 34% on Ag and 22% on Cd; and the lowest mode of the waves that double the cell, at the zone-boundary point q = (1, 0, 0), is 19 cm⁻¹, moving the atoms mostly along b, with 50% of its kinetic energy on Te (31% on Te2 and 11% on Te3), 36% on Ag and 13% on Cd. Under 40 cm⁻¹ the fit can be off by tens of cm⁻¹, and can hide a weak instability.", "A separate calculation of its harmonic spectrum, by frozen waves, found no imaginary mode at its own wavevectors."]}, "run_times": {"this_property": ["Drawing of randomly displaced supercells: 1 s on 4 vCPUs (AMD EPYC).", "r²SCAN+rVV10 single point, 174 runs: from 8 s (24 atoms, 12 k-points) to 27 s (30 atoms, 24 k-points) on 16 vCPUs (AMD EPYC), summing to 37 min.", "r²SCAN+rVV10 single point, 74 runs: from 16 s (18 atoms, 12 k-points) to 31 s (18 atoms, 18 k-points) on 4 vCPUs (AMD EPYC), summing to 30 min.", "r²SCAN DFPT permittivity and Born charges with their ground state (6 atoms, 135 k-points, further k-points of its own for the field's response): 39 s on 16 vCPUs (AMD EPYC).", "phono3py and FourPhonon, phonon Boltzmann transport with three-phonon scattering and randomly sampled four-phonon processes, after a fit of force constants to given forces (6 atoms, 2,210 three-phonon q-points): 12 min on 16 vCPUs (AMD EPYC).", "Together these used 15 vCPU-hours."]}}